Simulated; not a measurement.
{"material": "amorphous Si oxynitride with 95% N", "nominal_atomic_percent": {"N": 54.68, "O": 2.88, "Si": 42.45}, "how_its_cells_were_made": "The learned potential PET-MAD-S 1.6 cooled 6 melts of about 99 atoms (starting temperature 3500 to 4100 K) at 77 to 90 K/ps, with its pressure corrected to DFT's, to 45% of their starting temperature, and then to 300 K in a few ps. VASP, in r²SCAN+rVV10 without spin, then relaxed each glass's atoms and volume at 0 K. Springs kept the hot anions from pairing. So fast a quench leaves more disorder than a real glass has, and the composition may really crystallise or unmix.", "cell": "Number 5 of 6. One cell's values scatter about the glass's.", "atoms_in_the_cell": {"N": 56, "O": 2, "Si": 43}, "structure": {"method": "A learned potential's quench, last relaxed in r²SCAN+rVV10 by our DFT code.", "cubic_cell_side_angstrom": 10.237, "positions_angstrom": {"N": [[4.71, 7.7, 9.66], [9.9, 0.1, 4.32], [5.19, 4.6, 0.09], [8.96, 7.92, 5.65], [4.99, 7.29, 2.25], [0.22, 2.53, 0.55], [8.06, 7.27, 8.59], [7.5, 6.77, 3.55], [7.44, 6.08, 0.98], [8.21, 4.34, 3.65], [4.59, 0.13, 8.5], [5.31, 5.86, 7.64], [1.27, 9.37, 6.42], [7.07, 3.8, 8.27], [2.59, 4.09, 1.33], [9.71, 2.29, 3.14], [2.05, 4.44, 6.61], [7.79, 0.37, 9.29], [5.69, 1.86, 10.05], [4.47, 2.37, 2.07], [7.28, 9.59, 4.01], [8.96, 9.8, 7.15], [10.0, 5.08, 2.02], [1.34, 6.83, 0.74], [4.21, 9.83, 1.54], [5.97, 4.07, 5.58], [3.81, 8.14, 6.87], [5.31, 4.79, 2.85], [1.56, 6.9, 5.63], [3.53, 3.38, 4.49], [2.3, 1.03, 3.27], [2.95, 8.52, 3.98], [2.42, 6.03, 3.07], [2.74, 1.29, 0.22], [9.54, 4.98, 9.63], [4.49, 6.31, 4.91], [8.56, 3.08, 5.75], [0.4, 0.05, 9.11], [9.16, 8.43, 0.65], [2.35, 8.8, 9.13], [0.9, 2.58, 5.07], [0.16, 5.18, 4.58], [6.54, 7.93, 6.17], [10.2, 7.39, 3.14], [9.55, 5.15, 7.14], [6.72, 8.78, 0.64], [1.41, 9.4, 1.55], [8.45, 0.71, 1.77], [4.27, 3.37, 7.86], [7.9, 3.37, 0.83], [9.43, 2.44, 8.2], [2.98, 5.8, 8.96], [4.56, 0.68, 4.5], [0.55, 7.29, 8.35], [7.14, 1.82, 3.99], [1.7, 3.4, 9.06]], "O": [[2.96, 1.66, 6.56], [6.01, 1.52, 7.24]], "Si": [[2.75, 9.71, 2.68], [3.8, 1.9, 3.62], [9.06, 5.82, 3.42], [0.32, 8.03, 1.58], [2.78, 4.28, 8.14], [6.35, 6.18, 2.43], [1.14, 6.58, 4.04], [5.08, 7.04, 6.39], [0.89, 8.99, 8.07], [6.13, 0.55, 4.31], [1.88, 7.02, 9.42], [2.49, 8.33, 5.74], [0.76, 1.37, 3.91], [9.45, 6.21, 8.45], [0.74, 5.48, 6.2], [7.79, 7.51, 0.1], [8.0, 8.23, 7.11], [1.92, 2.78, 0.4], [1.71, 10.14, 0.01], [7.28, 3.39, 4.69], [2.37, 3.01, 5.72], [4.67, 5.99, 9.26], [5.1, 8.46, 1.0], [5.7, 4.22, 7.28], [9.9, 9.38, 5.72], [8.73, 4.9, 0.9], [4.32, 1.65, 7.45], [1.51, 5.41, 1.71], [4.38, 1.22, 0.82], [9.71, 3.51, 4.45], [7.52, 8.02, 4.68], [4.74, 4.63, 4.49], [9.22, 0.75, 8.4], [8.07, 9.82, 0.62], [9.08, 2.29, 1.53], [3.97, 8.79, 8.47], [8.58, 3.63, 7.31], [6.2, 0.83, 8.78], [8.45, 0.69, 3.52], [3.77, 7.03, 3.48], [0.03, 3.4, 9.31], [6.53, 3.42, 9.96], [4.37, 4.03, 1.59]]}}, "density": {"method": "The volume that VASP's r²SCAN+rVV10 gave after the learned potential's quench.", "known_error": "It was 4% from the measured density (root mean square) in 45 oxide glasses and dense films.", "g_per_cm3": 3.13}, "thermal_conductivity": {"method": "Calculated by the harmonic theory of Allen and Feldman, in r²SCAN+rVV10 without spin, by our plane-wave PAW DFT code. That relaxed the cell's atoms again at its volume, to 0.003 eV/Å, and found its force constants by perturbation theory, at 500 eV and Γ. They were interpolated to 4×4×4 wavevectors, with the long-ranged forces of the Born charges. A mode's diffusivity sums its couplings to the others by the heat flux, and we gave that sum's delta function a Gaussian's standard deviation of 1.9 meV, which is four spacings of the lower half of the modes. The modes have Bose–Einstein statistics, and the structure is frozen at every temperature. Anharmonicity, the long free paths of sound waves, any electrons' heat and a film's interfaces are left out.", "known_error": "It usually reads low, and it failed its check on films. For about 55 bulk oxide glasses at room temperature, it gave a median 0.8 of the measured value, and 0.65 to 1.1 for eight in ten. About a quarter of those were measured as diffusivities, which we multiplied by our own heat capacities. For 19 oxide and nitride films the median was 0.8 too, but that range was 0.5 to 1.6, and it predicted the changes between one laboratory's films no better than assuming none. In–Zn and In–Ga–Zn oxides read 0.45 to 0.75, and no oxide of Hf or Zr could be checked. Other temperatures are nearly unchecked, and the cold values can be much lower still, as Si₃N₄'s was at 100 K.", "cautions": ["Some of these results are doubtful; see the notes after them."], "at_300_k_w_per_m_k": 1.58, "along_x_y_and_z_at_300_k_w_per_m_k": [1.62, 1.58, 1.54], "by_temperature_w_per_m_k": {"100 K": 0.539, "150 K": 0.905, "200 K": 1.2, "250 K": 1.42, "300 K": 1.58, "400 K": 1.8, "500 K": 1.93, "600 K": 2.02}, "notes_on_the_results": {"cautions": ["In this cell, halving or doubling the Gaussian changes the value at 100 K by 22%."]}}, "dielectric_response": {"method": "Perturbation theory in r²SCAN+rVV10 by our DFT code, on a shifted 2×2×2 mesh, with the ions' part from the harmonic modes at Γ. One soft mode can dominate that part in a cell.", "known_error": "These weren't themselves checked against measurements. In 356 oxide cells both constants were a median 2% above those of a method in VASP, whose static constant erred by about 25% against measured oxides. That one was 1.6 to 1.8 times too high for five of nine films with much La or Zr, and only 0.4 to 0.6 of the four highest measured constants, those of Nb₂O₅, SrTa₂O₆, LaLuO₃ and a bismuth borate.", "electronic_dielectric_constant": 4.18, "static_dielectric_constant": 8.6, "mean_born_charges_e": {"N": -2.49, "O": -1.94, "Si": 3.33}}, "run_times": ["r²SCAN+rVV10 relaxation, perturbation theory with a field and Allen–Feldman sums in our DFT code (101 atoms): 499 s on 16 vCPUs (AMD EPYC)."]}